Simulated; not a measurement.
{"material": "CuZn(110) on Al-ended V₂AlC(0001) (211 MAX structure)", "family": "metal films on conducting carbides and nitrides", "design": {"metal": "CuZn(110)", "substrate": "V2AlC(0001):Al"}, "interface": "CuZn(110) on Al-ended V₂AlC(0001) (211 MAX structure)", "metal_structure": "caesium chloride", "model": "A clean film on a clean face, at 0 K. It is strained to a common cell with at least six of its atoms to a layer, and never to a smaller one or a multiple of that, even where the two lattices match, so it usually meets the face at many different sites. The work of adhesion is the work to part them, or twice the metal's surface energy if that is less. The contact angle follows from it by the Young–Dupré equation.", "method": "r²SCAN+rVV10 with PAW at 450 eV, in the DFT code. The learned potential PET-MAD searched for the face's reconstruction and the film's placing, and DFT relaxed the lowest that it found, with the ceramic's lower half held and the film's outer layers rigid. There is no dipole correction. Each material's crystal and surface energy, and an insulator's band edges, were calculated once beforehand, and aren't among this design's timed runs.", "check_against_measurements": {"summary": "The work of adhesion was compared with published wetting, mostly read at second hand (Samsonov 1980, Xiao 1996, Nicholas 1998, Frage 2002, and others). Nearly all is of liquid drops, whose works were divided by 0.78, the median ratio of the liquids' measured tensions to the calculated surface energies. Only six pairs on these crystals were scored, too few for a verdict. Changes between Ag, Cu, Co and Ni on TiN were 0.89 J/m² off, against 1.68 for predicting none. The one change of substrate was 2.7 J/m² off, against a single doubtful angle for Co on ZrN, so the least change is supported only for a change of metal. On TiN and TiC, Ag, Cu, Co and Sn came out 0.5 to 1.2 J/m² too high. Pairs that reacted in the laboratory or were disputed were left out, though some are allowed here, such as Co on TiC. The angle was not scored, and the height is unchecked. Those six are all on the rock salt structure. Two that were found later, Cu on Mo₂C and Ag on Ti₂SnC, were missed by 0.1 and 0.2 J/m². The second was calculated to wet fully, so its value is just twice silver's surface energy. The other structures are unchecked, as are films of Sb, Bi and compounds.", "properties": {"work of adhesion": {"bar": "missed, with an error in a change of 1.30 J/m² where at most 0.45 was allowed, on 4 independent changes where 8 were needed", "least_change_taken_as_resolved": "1.5 J/m²"}}}, "warnings": ["This face's ending names its highest atoms, or an ionic crystal's highest cation, which needn't make up its whole outer plane.", "The film is perfectly ordered, and none of its elements is let gather at a face. Its contact angle is only formal."], "work_of_adhesion_J_per_m2": 2.8, "work_to_part_J_per_m2": 2.8, "work_to_part_before_sides_relax_J_per_m2": 2.99, "work_to_part_by_PET_MAD_J_per_m2": 2.34, "given_back_as_sides_relax_J_per_m2": {"film": 0.17, "ceramic": 0.02}, "contact_angle_degrees": 43, "metal_surface_energy_J_per_m2": 1.61, "ceramic_surface_energy_mean_of_both_faces_J_per_m2": 2.72, "first_layer_above_highest_ceramic_atom_angstrom": 2.17, "first_layer_to_nearest_ceramic_atom": {"Cu–Al": {"least_angstrom": 2.46, "mean_angstrom": 2.51, "film_atoms": 6, "film_atoms_near_the_least": 6, "near_means_within_angstrom": 0.35}, "Cu–V": {"least_angstrom": 4.12, "mean_angstrom": 4.41, "film_atoms": 6, "film_atoms_near_the_least": 3, "near_means_within_angstrom": 0.35}, "Cu–C": {"least_angstrom": 5.33, "mean_angstrom": 5.51, "film_atoms": 6, "film_atoms_near_the_least": 4, "near_means_within_angstrom": 0.35}, "Zn–Al": {"least_angstrom": 2.56, "mean_angstrom": 2.59, "film_atoms": 6, "film_atoms_near_the_least": 6, "near_means_within_angstrom": 0.35}, "Zn–V": {"least_angstrom": 4.37, "mean_angstrom": 4.56, "film_atoms": 6, "film_atoms_near_the_least": 6, "near_means_within_angstrom": 0.35}, "Zn–C": {"least_angstrom": 5.53, "mean_angstrom": 5.66, "film_atoms": 6, "film_atoms_near_the_least": 6, "near_means_within_angstrom": 0.35}}, "in_the_top_angstrom_of_a_cell_of_the_bare_face": "1 Al", "area_angstrom2": 71.8, "film_principal_strains": [0.0114, -0.009], "angle_as_laid_between_film_shortest_in_plane_bond_and_face_shortest_repeat_degrees": 19.1, "k_mesh": [5, 2, 1], "crystals": ["V₂AlC is indexed in P63/mmc, with a = 2.880 Å, c = 13.098 Å, as DFT relaxed it. It started from the Materials Project's entry mp-1025497, which PET-MAD relaxed first.", "CuZn is indexed in Pm-3m, with a = 2.906 Å, as DFT relaxed it. It started from the Crystallography Open Database's entry 9008814, which PET-MAD relaxed first."], "structure_relaxed_by_PET_MAD": {"cell_angstrom": [[4.32, 2.494, 0.0], [-7.2, 12.471, 0.0], [0.0, 0.0, 30.372]], "elements": ["Al", "Al", "Al", "Al", "Al", "Al", "Al", "Al", "Al", "Al", "V", "V", "V", "V", "V", "V", "V", "V", "V", "V", "C", "C", "C", "C", "C", "C", "C", "C", "C", "C", "V", "V", "V", "V", "V", "V", "V", "V", "V", "V", "Al", "Al", "Al", "Al", "Al", "Al", "Al", "Al", "Al", "Al", "V", "V", "V", "V", "V", "V", "V", "V", "V", "V", "C", "C", "C", "C", "C", "C", "C", "C", "C", "C", "V", "V", "V", "V", "V", "V", "V", "V", "V", "V", "Zn", "Zn", "Zn", "Zn", "Zn", "Zn", "Cu", "Cu", "Cu", "Cu", "Cu", "Cu", "Zn", "Zn", "Zn", "Zn", "Zn", "Zn", "Cu", "Cu", "Cu", "Cu", "Cu", "Cu", "Zn", "Zn", "Zn", "Zn", "Zn", "Zn", "Cu", "Cu", "Cu", "Cu", "Cu", "Cu", "Zn", "Zn", "Zn", "Zn", "Zn", "Zn", "Cu", "Cu", "Cu", "Cu", "Cu", "Cu"], "positions_angstrom": [[-1.368, 10.769, 16.465], [-4.337, 10.872, 16.412], [0.002, 8.307, 16.479], [-2.9, 8.32, 16.385], [1.392, 5.857, 16.456], [-1.437, 5.799, 16.379], [2.91, 3.388, 16.403], [0.056, 3.257, 16.409], [-2.92, 13.239, 16.394], [1.454, 0.81, 16.498], [-4.323, 9.154, 14.294], [-2.87, 11.626, 14.288], [-2.886, 6.642, 14.286], [-1.43, 9.138, 14.299], [-1.434, 4.142, 14.3], [-0.001, 6.656, 14.279], [0.012, 1.654, 14.273], [1.441, 4.17, 14.3], [-5.771, 11.644, 14.296], [2.866, 1.662, 14.297], [-1.443, 12.472, 13.161], [-4.321, 12.466, 13.168], [-0.002, 9.978, 13.162], [-2.879, 9.969, 13.162], [1.444, 7.477, 13.159], [-1.445, 7.48, 13.158], [2.882, 4.984, 13.158], [-0.003, 4.987, 13.162], [4.312, 2.487, 13.156], [1.44, 2.5, 13.157], [-1.44, 10.803, 12.031], [-4.323, 10.806, 12.032], [-0.002, 8.311, 12.027], [-2.881, 8.311, 12.032], [1.441, 5.816, 12.029], [-1.441, 5.814, 12.031], [2.877, 3.321, 12.029], [0.0, 3.325, 12.03], [-2.884, 13.297, 12.033], [1.441, 0.824, 12.027], [-4.32, 9.145, 9.853], [-2.88, 11.639, 9.853], [-2.88, 6.651, 9.853], [-1.44, 9.145, 9.853], [-1.44, 4.157, 9.853], [0.0, 6.651, 9.853], [0.0, 1.663, 9.853], [1.44, 4.157, 9.853], [-5.76, 11.639, 9.853], [2.88, 1.663, 9.853], [-1.442, 10.809, 7.694], [-4.322, 10.81, 7.694], [-0.002, 8.315, 7.694], [-2.882, 8.315, 7.694], [1.438, 5.821, 7.694], [-1.442, 5.821, 7.694], [2.878, 3.327, 7.694], [-0.002, 3.327, 7.694], [-2.882, 13.304, 7.694], [1.438, 0.833, 7.694], [-1.442, 12.473, 6.545], [-4.322, 12.473, 6.545], [-0.002, 9.979, 6.545], [-2.882, 9.979, 6.545], [1.438, 7.484, 6.545], [-1.442, 7.484, 6.545], [2.878, 4.99, 6.545], [-0.002, 4.99, 6.545], [4.318, 2.496, 6.545], [1.438, 2.496, 6.545], [-4.322, 9.148, 5.5], [-2.882, 11.642, 5.5], [-2.882, 6.653, 5.5], [-1.442, 9.148, 5.5], [-1.442, 4.159, 5.5], [-0.002, 6.653, 5.5], [-0.002, 1.665, 5.5], [1.438, 4.159, 5.5], [-5.762, 11.642, 5.5], [2.878, 1.665, 5.5], [-4.897, 14.973, 18.746], [-2.188, 13.99, 18.732], [-3.221, 18.981, 18.819], [-8.854, 21.169, 18.673], [-5.441, 20.289, 18.701], [-6.874, 24.948, 18.793], [-2.897, 16.518, 18.455], [-4.218, 12.505, 18.498], [-5.294, 17.542, 18.754], [-6.764, 22.444, 18.527], [-7.496, 18.999, 18.454], [-9.088, 23.818, 18.808], [-3.98, 16.932, 20.758], [-1.427, 15.714, 20.628], [-6.765, 18.196, 20.751], [-7.619, 23.198, 20.772], [-5.007, 21.953, 20.689], [-10.399, 24.431, 20.787], [-3.574, 14.436, 20.803], [-8.229, 25.651, 20.782], [-6.162, 15.728, 20.773], [-7.167, 20.702, 20.592], [-4.6, 19.382, 20.852], [-9.782, 21.983, 20.822], [-4.872, 15.15, 22.817], [-2.232, 13.903, 22.817], [-3.192, 18.891, 22.817], [-8.472, 21.386, 22.817], [-5.832, 20.138, 22.817], [-6.792, 25.127, 22.817], [-2.712, 16.397, 22.817], [-4.392, 12.656, 22.817], [-5.352, 17.644, 22.817], [-6.312, 22.633, 22.817], [-7.992, 18.891, 22.817], [-8.952, 23.88, 22.817], [-4.032, 17.021, 24.872], [-1.392, 15.774, 24.872], [-6.672, 18.268, 24.872], [-7.632, 23.256, 24.872], [-4.992, 22.009, 24.872], [-10.272, 24.503, 24.872], [-3.552, 14.527, 24.872], [-8.112, 25.75, 24.872], [-6.192, 15.774, 24.872], [-7.152, 20.762, 24.872], [-4.512, 19.515, 24.872], [-9.792, 22.009, 24.872]]}, "structure_relaxed_by_DFT": {"cell_angstrom": [[4.32, 2.494, 0.0], [-7.2, 12.471, 0.0], [0.0, 0.0, 30.372]], "elements": ["Al", "Al", "Al", "Al", "Al", "Al", "Al", "Al", "Al", "Al", "V", "V", "V", "V", "V", "V", "V", "V", "V", "V", "C", "C", "C", "C", "C", "C", "C", "C", "C", "C", "V", "V", "V", "V", "V", "V", "V", "V", "V", "V", "Al", "Al", "Al", "Al", "Al", "Al", "Al", "Al", "Al", "Al", "V", "V", "V", "V", "V", "V", "V", "V", "V", "V", "C", "C", "C", "C", "C", "C", "C", "C", "C", "C", "V", "V", "V", "V", "V", "V", "V", "V", "V", "V", "Zn", "Zn", "Zn", "Zn", "Zn", "Zn", "Cu", "Cu", "Cu", "Cu", "Cu", "Cu", "Zn", "Zn", "Zn", "Zn", "Zn", "Zn", "Cu", "Cu", "Cu", "Cu", "Cu", "Cu", "Zn", "Zn", "Zn", "Zn", "Zn", "Zn", "Cu", "Cu", "Cu", "Cu", "Cu", "Cu", "Zn", "Zn", "Zn", "Zn", "Zn", "Zn", "Cu", "Cu", "Cu", "Cu", "Cu", "Cu"], "positions_angstrom": [[-1.378, 10.785, 16.407], [-4.331, 10.871, 16.364], [0.023, 8.322, 16.441], [-2.9, 8.322, 16.339], [1.402, 5.848, 16.402], [-1.448, 5.786, 16.322], [2.884, 3.362, 16.338], [0.015, 3.273, 16.357], [-2.922, 13.238, 16.348], [1.465, 0.822, 16.444], [-4.324, 9.156, 14.254], [-2.875, 11.628, 14.248], [-2.891, 6.642, 14.249], [-1.44, 9.136, 14.258], [-1.442, 4.142, 14.254], [-0.008, 6.656, 14.244], [0.005, 1.649, 14.237], [1.434, 4.162, 14.258], [-5.78, 11.641, 14.259], [2.864, 1.662, 14.252], [-1.444, 12.472, 13.13], [-4.326, 12.465, 13.136], [-0.005, 9.978, 13.133], [-2.88, 9.971, 13.13], [1.438, 7.476, 13.128], [-1.448, 7.479, 13.127], [2.878, 4.981, 13.128], [-0.006, 4.987, 13.131], [4.31, 2.486, 13.123], [1.435, 2.496, 13.126], [-1.442, 10.805, 12.002], [-4.325, 10.806, 12.002], [-0.006, 8.313, 11.998], [-2.884, 8.312, 12.002], [1.436, 5.815, 12.0], [-1.445, 5.817, 12.0], [2.874, 3.323, 11.998], [-0.004, 3.324, 12.0], [-2.885, 13.298, 12.0], [1.436, 0.826, 11.997], [-4.32, 9.145, 9.853], [-2.88, 11.639, 9.853], [-2.88, 6.651, 9.853], [-1.44, 9.145, 9.853], [-1.44, 4.157, 9.853], [0.0, 6.651, 9.853], [0.0, 1.663, 9.853], [1.44, 4.157, 9.853], [-5.76, 11.639, 9.853], [2.88, 1.663, 9.853], [-1.442, 10.809, 7.694], [-4.322, 10.81, 7.694], [-0.002, 8.315, 7.694], [-2.882, 8.315, 7.694], [1.438, 5.821, 7.694], [-1.442, 5.821, 7.694], [2.878, 3.327, 7.694], [-0.002, 3.327, 7.694], [-2.882, 13.304, 7.694], [1.438, 0.833, 7.694], [-1.442, 12.473, 6.545], [-4.322, 12.473, 6.545], [-0.002, 9.979, 6.545], [-2.882, 9.979, 6.545], [1.438, 7.484, 6.545], [-1.442, 7.484, 6.545], [2.878, 4.99, 6.545], [-0.002, 4.99, 6.545], [4.318, 2.496, 6.545], [1.438, 2.496, 6.545], [-4.322, 9.148, 5.5], [-2.882, 11.642, 5.5], [-2.882, 6.653, 5.5], [-1.442, 9.148, 5.5], [-1.442, 4.159, 5.5], [-0.002, 6.653, 5.5], [-0.002, 1.665, 5.5], [1.438, 4.159, 5.5], [-5.762, 11.642, 5.5], [2.878, 1.665, 5.5], [-4.938, 15.02, 18.706], [-2.18, 14.001, 18.68], [-3.145, 18.978, 18.809], [-8.821, 21.225, 18.604], [-5.441, 20.248, 18.641], [-6.862, 24.972, 18.751], [-2.923, 16.51, 18.358], [-4.21, 12.528, 18.469], [-5.264, 17.633, 18.732], [-6.711, 22.469, 18.512], [-7.526, 18.996, 18.387], [-9.07, 23.842, 18.752], [-3.928, 16.985, 20.711], [-1.412, 15.748, 20.574], [-6.748, 18.241, 20.712], [-7.603, 23.23, 20.736], [-4.99, 21.976, 20.626], [-10.373, 24.466, 20.748], [-3.567, 14.481, 20.751], [-8.208, 25.693, 20.738], [-6.104, 15.79, 20.771], [-7.152, 20.735, 20.54], [-4.577, 19.429, 20.814], [-9.765, 22.011, 20.771], [-4.876, 15.134, 22.772], [-2.237, 13.887, 22.772], [-3.196, 18.875, 22.772], [-8.476, 21.37, 22.772], [-5.836, 20.122, 22.772], [-6.796, 25.111, 22.772], [-2.716, 16.381, 22.772], [-4.396, 12.64, 22.772], [-5.356, 17.628, 22.772], [-6.316, 22.617, 22.772], [-7.996, 18.875, 22.772], [-8.956, 23.864, 22.772], [-4.037, 17.005, 24.828], [-1.397, 15.758, 24.828], [-6.676, 18.252, 24.828], [-7.636, 23.24, 24.828], [-4.996, 21.993, 24.828], [-10.276, 24.487, 24.828], [-3.556, 14.511, 24.828], [-8.116, 25.734, 24.828], [-6.196, 15.758, 24.828], [-7.156, 20.746, 24.828], [-4.516, 19.499, 24.828], [-9.796, 21.993, 24.828]]}, "run_times": ["search of a film's placings with PET-MAD (128 atoms): 65 s on 16 vCPUs (AMD EPYC).", "r²SCAN+rVV10 relaxation of a slab, 5 runs (48 to 128 atoms): 45 to 566 s each on 16 vCPUs (AMD EPYC, Intel Xeon)."]}